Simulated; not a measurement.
{"formula": "LaMg3Sb3", "space_group": "R-3", "property": "effective masses", "method": {"name": "r²SCAN+rVV10 without spin–orbit coupling or phonons, as the bare bands' conductivity masses, averaged over each edge's carriers at 300 K", "program": "The DFT code and BoltzTraP2 26.3.1", "known_error": "In our tests against HSE06 with spin–orbit coupling, r²SCAN's mean masses were 8% off for the electrons of 12 semiconductors and 13% off for the holes of nine, which were mostly too light."}, "notes": ["A carrier's mass is the harmonic mean over directions.", "The distance to the next band is the least at one k-point, among the states within 0.1 eV of the edge.", "Spin–orbit coupling on its heavy atoms can change the masses markedly.", "Coordinates of k are in the reciprocal axes of the conventional cell.", "The remaining notes are on the crystal's structure and ground state.", "Without spin–orbit coupling, a narrow gap in r²SCAN+rVV10 of a compound of Sb, Te, Hg or Tl can be too wide as well as too narrow.", "With spin–orbit coupling a gap in r²SCAN+rVV10 is usually too narrow, so it needn't be nearer the real one than the gap without."], "structure": {"cell": {"a": 8.122, "c": 22.649}, "sites": [["La", "6c", 0, 0, 0.1662], ["Mg", "18f", 0.0041, 0.3263, 0.6221], ["Sb", "18f", 0.0027, 0.3416, 0.4174]], "relaxed_in": "r²SCAN+rVV10", "starting_structure": "a calculated one from the Alexandria database"}, "values": {"electron_mass_mₑ": 0.55, "electron_masses_by_direction_mₑ": {"in the ab plane": 0.38, "along c": 7.4}, "electron_density_of_states_mass_mₑ": 3.0, "effective_density_of_conduction_states_at_300_K_per_cm3": 1.3e+20, "conduction_bottom_at": "near k = (0, 0.5, 0.6)", "distance_to_the_next_conduction_band_eV": 0.17, "hole_mass_mₑ": 0.37, "hole_masses_by_direction_mₑ": {"in the ab plane": 0.84, "along c": 0.18}, "hole_density_of_states_mass_mₑ": 0.48, "effective_density_of_valence_states_at_300_K_per_cm3": 8.3e+18, "valence_top_at": "Γ", "distance_to_the_next_valence_band_eV": 0.11}, "ground_state": {"method": "r²SCAN+rVV10", "program": "dft", "energy_above_hull_meV_per_atom": 0, "magnetic_order": "none"}, "run_times": {"this_property": ["r²SCAN+rVV10 single point with band energies, 6 runs (14 atoms, 25 k-points): from 7 s (bands at 23 k-points) to 33 s (bands at 320 k-points) on 16 vCPUs (AMD EPYC), summing to 2.4 min.", "r²SCAN+rVV10 single point with band energies (14 atoms, 25 k-points, bands at 1 k-point): 8 s on 4 vCPUs (AMD EPYC).", "BoltzTraP2, band interpolation and Boltzmann transport (14 atoms, 6 bands, 694 irreducible k-points): 18 s on 4 vCPUs (AMD EPYC).", "Together these used 41 vCPU-minutes."]}}